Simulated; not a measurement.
{"formula": "WO3", "space_group": "P2_1/c", "property": "vacancy", "of": {"defect": "W vacancy", "charge": 0}, "method": {"name": "r²SCAN supercell, relaxed in a fixed cell", "program": "dft", "known_error": "In 25 pure metals the vacancy's energy was 0.3 eV from the measured one on average and up to 1.1 eV off, and five vacancies other than O's in compounds with a gap were 0.2 to 1.1 eV too low; no alloy or metallic compound was checked, and of magnetic compounds only two oxides, whose O vacancies were 0.3 and 0.9 eV too high."}, "notes": ["It is in a supercell of 64 atoms that repeats every 10.4 Å.", "In the compound the chemical potential of W is at most its element's, and wherever it is lower, the vacancy costs less by as much.", "Only the neutral defect was calculated, though in a crystal with a gap a charged one may cost less.", "The values leave out spin–orbit coupling.", "The remaining notes are on the crystal's structure and ground state.", "The gap in r²SCAN is typically 20 to 30% too narrow, by our tests."], "caution": "Some of these results are doubtful; see the notes after them.", "structure": {"cell": {"a": 5.285, "b": 5.193, "c": 7.742, "beta": 91.37}, "sites": [["W", "4e", 0.2458, 0.2351, 0.2139], ["O", "4e", 0.0395, 0.5372, 0.2827], ["O", "4e", 0.2482, 0.1849, 0.4941], ["O", "4e", 0.4687, 0.5315, 0.7173]], "relaxed_in": "r²SCAN", "starting_structure": "a calculated one from the Materials Project"}, "values": {"formation_energy_with_its_atom_put_in_its_element_eV": 13.64, "element_as": "bcc W (space group Im-3m)", "change_of_net_moment_muB": 0.0}, "ground_state": {"method": "r²SCAN", "program": "dft", "energy_above_hull_meV_per_atom": 0, "magnetic_order": "none"}, "notes_on_the_results": {"notes": ["With no atom moved, it would take 22.66 eV in a run without spin, and perhaps far less with spin.", "Relaxing moves the nearest atoms: 5 O by between 0.61 Å inwards and 0.10 Å outwards. That counts only the distance from the site, and the whole move is up to 1.83 Å. The distances that shorten by 0.4 Å or more, to under 3.6 Å, are 2 O–O from 2.76 to 1.27 Å, 1 O–W from 4.59 to 3.33 Å, 1 O–W from 4.09 to 3.35 Å, 1 O–W from 3.99 to 3.46 Å, 1 O–O from 2.66 to 2.16 Å, 1 O–O from 3.24 to 2.66 Å and 4 more, which may include new bonds.", "The crystal's gap in r²SCAN is 2.22 eV, and the vacancy leaves 2.0 empty states in it, about 0.8 eV above the valence band.", "Many real oxides, nitrides and halides trap a hole on one or two anions beside a cation's vacancy, and a functional without exact exchange tends to spread it. So such a vacancy's empty levels may lie much deeper in the gap, and nothing here shows that it is a shallow acceptor.", "The vacancy is set against the supercell relaxed without it, which lies 0.03 eV above the undistorted crystal. A learned potential (PET-OMat) gave DFT its first guess. It also pushed the atoms around this vacancy to look for other minima, and the lowest that it reached in that way led DFT to the form that counts. Such a search can miss a still lower one. Six further starting structures for DFT had a new bond or two between the vacancy's anions. Those gave no clearly lower form. Also relaxed: the same site from its first guess, 0.13 eV higher (its largest move is O's 1.85 Å and its shortest new contact is O–O at 1.25 Å); the same site from a starting structure with bonded anions, 0.24 eV higher (its largest move is O's 1.67 Å and its shortest new contact is O–O at 1.26 Å); the same site from a starting structure with bonded anions, 0.55 eV higher (its largest move is O's 1.71 Å and its shortest new contact is O–O at 1.25 Å); the same site from a starting structure with bonded anions, 0.62 eV higher; the same site from a starting structure with bonded anions, 1.32 eV higher; the same site from the undistorted crystal, 3.90 eV higher."]}, "run_times": {"this_property": ["The learned potential PET-OMat, relaxations of a supercell with a vacancy (63 atoms, 1 defect position): 4.1 min on 16 vCPUs (AMD EPYC).", "r²SCAN relaxation in a fixed cell, 12 runs (6 k-points): from 24 s (64 atoms, 6 steps) to 4.4 min (63 atoms, spin-polarised, 23 steps) on 16 vCPUs (AMD EPYC), summing to 17 min.", "r²SCAN single point, 23 runs: from 18 s (63 atoms, 6 k-points) to 55 s (63 atoms, 6 k-points, spin-polarised) on 16 vCPUs (AMD EPYC), summing to 13 min.", "r²SCAN single point, 2 runs (16 atoms): 7 s (24 k-points) and 12 s (108 k-points) on 4 vCPUs (AMD EPYC).", "Together these used 9.3 vCPU-hours.", "Its runs, timed or not, include those on the perfect crystal, but not any shared ones behind its element's energy."]}}